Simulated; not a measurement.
{"formula": "YTiN2", "space_group": "R-3m", "property": "plasma frequency and Fermi velocity", "method": {"name": "r²SCAN", "program": "The DFT code and BoltzTraP2 26.3.1", "known_error": "In our tests on 28 metals, its plasma frequencies missed the measured ones by 13% in the median and were mostly too high, most of all in the magnets Fe and FeSn, at 1.7 and 2.6 times the measured."}, "notes": ["BoltzTraP2 interpolated the bands from 512 irreducible k-points. The sums over the Fermi surface are at 300 K, without spin–orbit coupling. The plasma frequency is Drude's, unscreened. All electrons are taken to have one mean free path λ, which isn't calculated. Correlations that make electrons heavier are left out."], "values": {"plasma_frequency_eV": 5.3, "rms_fermi_velocity_1e5_m_per_s": 6.24, "resistivity_times_mean_free_path_1e-16_ohm_m2": 11.3, "lowest_plasma_frequency_eV": 5.12, "highest_plasma_frequency_eV": 5.64, "resistivity_times_mean_free_path_along_best_axis_1e-16_ohm_m2": 9.84, "resistivity_times_mean_free_path_along_worst_axis_1e-16_ohm_m2": 12.1}, "structure": {"cell": {"a": 3.196, "c": 15.905}, "sites": [["Y", "3a", 0, 0, 0], ["Ti", "3b", 0, 0, 0.5], ["N", "6c", 0, 0, 0.2393]], "relaxed_in": "r²SCAN", "starting_structure": "a calculated one from the Alexandria database"}, "ground_state": {"method": "r²SCAN", "program": "dft", "energy_above_hull_meV_per_atom": 120, "magnetic_order": "none"}, "notes_on_the_results": {"notes": ["The plasma frequency is 5.12 eV in the ab plane and 5.64 along c, with a root mean square of 5.30. On their own k-mesh, these sums have 0.32 states per eV and atom at the Fermi level.", "The resistivity times λ is 12.1 × 10⁻¹⁶ Ω m² in the ab plane and 9.84 along c, with a harmonic mean of 11.3."]}, "run_times": {"this_property": ["r²SCAN single point with band energies, 3 runs (4 atoms, 864 k-points): from 7 s (bands at 169 k-points) to 9 s (bands at 320 k-points) on 4 vCPUs (AMD EPYC), summing to 25 s.", "BoltzTraP2, band interpolation and Boltzmann transport, 2 runs (4 atoms, 3 bands): 9 s (169 irreducible k-points) and 9 s (512 irreducible k-points) on 4 vCPUs (Intel Xeon).", "Together these used 2.9 vCPU-minutes."]}}